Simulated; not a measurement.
{"formula": "HgSe", "space_group": "F-43m", "property": "sound speeds, the Debye temperature, and rough estimates of the thermal conductivity", "method": {"name": "Christoffel's equation for sound, starting from the crystal as relaxed in vdW-DF-cx", "program": "VASP 6.6.1", "run_in": "vdW-DF-cx", "by_quantity": ["Debye temperature, longitudinal speed of sound, transverse speed of sound: vdW-DF-cx, from the elastic constants"], "in_general": "The elastic constants, from strained cells in the ground state's own method, give the speeds and the Debye temperature. Cahill's model gives the conductivity of a glass, and Slack's formula a rough one for the crystal, with no scattering calculated and the anharmonicity guessed from Poisson's ratio. In our test on 51 measured crystals, with r²SCAN's elastic constants, Slack's was typically off by a factor of 2.6, either way. The ground state's own program gives the stresses. Our own scripts fit the elastic constants to them, and apply the published formulas."}, "structure": {"cell": {"a": 6.165}, "sites": [["Hg", "4a", 0, 0, 0], ["Se", "4c", 0.25, 0.25, 0.25]], "relaxed_in": "vdW-DF-cx", "starting_structure": "a measured one from the Crystallography Open Database"}, "values": {"longitudinal_sound_speed_of_a_polycrystal_in_km/s": 2.87, "shear_sound_speed_of_a_polycrystal_in_km/s": 1.23, "Debye_mean_of_the_sound_speeds_in_km/s": 1.37, "highest_sound_speed_in_any_direction_in_km/s": 3.07, "lowest_sound_speed_in_any_direction_in_km/s": 0.87, "acoustic_impedance_of_a_polycrystal_in_MRayl": 22.7, "Debye_temperature_from_the_elastic_constants_in_K": 132, "least_lattice_thermal_conductivity_at_300_K_by_Cahill's_model_in_W/(m_K)": 0.31, "lattice_thermal_conductivity_at_300_K_by_Slack's_formula_in_W/(m_K)": null}, "notes_on_the_results": {"notes": ["Sound, from the elastic constants by VASP's vdW-DF-cx: in a polycrystal 2.87 km/s lengthwise and 1.23 in shear, from a bulk modulus of 49.3 GPa, a shear modulus of 12.0 GPa and a density of 7.93 g/cm³. Its acoustic impedance is 22.7 MRayl.", "The three waves' speeds in km/s are 2.69, 1.55 and 1.55 along a. Over all directions they range from 0.87 to 3.07.", "Debye temperature: 132 K, from a mean speed of 1.37 km/s, which is over the single crystal's directions and weights the slowest waves most.", "Cahill's model gives 0.31 W/(m K) at 300 K for the conductivity that its lattice would have as a glass, which is roughly the least that it could have.", "In vdW-DF-cx it is a metal, whose electrons carry and scatter heat, so Slack's estimate is left out."]}, "run_times": {"this_calculation": ["The learned potential PET-OMat, finite-difference Hessian to precondition DFT's relaxation, 2 runs (2 atoms): 6 to 7 s each on 4 vCPUs (AMD EPYC).", "VASP, vdW-DF-cx relaxation in a fixed cell for the elastic constants, 2 runs (2 atoms, 19×19×19 k-mesh, 3 steps): 5.7 to 5.8 min each on 16 vCPUs (AMD EPYC).", "Together these used 3.1 vCPU-hours."]}}